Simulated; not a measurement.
{"material": "amorphous ZrO₂", "defect": "interstitial Ni", "method": "These results are calculated by density functional theory, in the hybrid HSE06 unless a key names another functional. The film is modelled by 6 periodic cells, with no surface, which were chosen from 12 for a low energy and a wide gap. First the learned potential PET-MAD-S 1.6 quenched them from the melt at about 70 K/ps, with springs to keep hot anions from pairing. r²SCAN then aged each by keeping whichever of over 100 local disturbances lowered it, and r²SCAN+rVV10 relaxed it to zero stress. Plain r²SCAN then relaxed its atoms once more. Each site is a random hollow of a cell. The film only relaxes about the defect, and isn't melted or annealed with it, so an impurity that was there during growth may be bonded otherwise. The search can move the defect by a bond or more, and to another place at each charge. Our plane-wave PAW DFT code relaxed each charge at fixed volume and spin, first in r²SCAN (500 eV) from distorted starts and from the neighbouring charges' structures, and then in HSE06 (450 eV) from the best of those, and at some sites also from the bond that two holes make in the cell with nothing added, at Γ. Spin–orbit coupling and zero-point motion are left out. Charged cells have Kumagai and Oba's correction, and vertical levels that of Gake et al., both in our own code, with the film's dielectric constants from perturbation theory in r²SCAN, at Γ in one to three of its cells. A carrier that is trapped away from the defect gets a point charge of its own, even in a neutral cell. Where such a neutral has one pair and no spin, the defect's point charge is shifted by the dipole of the ions' moves. With a distant carrier the correction is rough, and can be off by more than the error stated below.", "known_error": "In our tests, mostly on vacancies, H and main-group guests in oxides and nitrides, a site's thermodynamic level in HSE06 moved by 0.05 eV in VASP at the same structures (root mean square), by 0.2 in a cell four times as large, and by 0.2 with 60% more starts, which moved a mean of six sites by 0.1. Most hardly moved, and a few by 1 eV or more. Those starts moved HSE06's vertical levels by 0.4 eV, and formation energies in both HSE06 and r²SCAN by 0.2, apart from two sites in Si₃N₄. Where we compared them, HSE06's gaps of such cells lay from about 1.5 eV under measured ones (SiO₂ and AlN) to about 1 over (Nb₂O₅), so whether a level near an edge is in a real film's gap isn't settled.", "check_against_measurements": "In HSE06, eleven vertical levels in amorphous oxides were 0.9 eV from measured absorption, photoemission and detrapping energies (root mean square), which misses our bar of 0.6, though an absorption also has the attraction that these leave out. The error in a change was 1.2 eV, against 2.1 for predicting none. HSE06's thermodynamic levels in two silicate glasses failed against redox potentials in melts: under 80% of pairs were in order, and changes were worse than predicting none. A melt compensates each charge and these cells don't, and the errors follow the defect's charge, by about 1 eV for each unit.", "definitions": "A level is the Fermi level at which two relaxed charges are equal in energy, whatever barrier lies between them. A vertical level keeps the atoms of its first charge, and has no attraction between electron and hole. Each method's edges are its own highest filled and lowest empty levels of the same cell with nothing added. They can be tail states, and they and the film's own traps can lie on the miscoordinated atoms that a fast quench leaves. U is the level at which a charge gains an electron less that at which it loses one. It is given only at sites where every carrier is on or beside the defect, and the spin on the Ni changes in both steps with no bond between anions made or broken, so its mean needn't be the difference of the mean levels. A carrier counts as spread if under about half of it lies in a sphere of 15 atoms' volume. So small a cell can't hold a shallow, hydrogen-like state. A state with no unpaired electron is spin-restricted. Some vertical levels' final states were also tried with two unpaired electrons, of parallel or opposed spins, and the lowest that is on or beside the defect counts. Each method has its own state of each charge, which is the lowest that it found before any correction, except that one with a spread carrier has to be 0.7 eV lower to count, and one with a carrier trapped elsewhere 0.5 eV. Charges that weren't tried can be lower, as the film itself can trap further carriers. A bond is any contact within 0.45 Å of the covalent radii's sum that no third atom bridges at over 80°. But two cations, or two anions, that have two N or O neighbours in common count as bonded only if they share a filled orbital near the gap. Formation energies have the Fermi level at the method's own valence edge, and exchange atoms with fcc Ni. They leave out what the glass itself gained, where undoing the defect shows a gain. If the Ni held all the change, its formal valence would be the charge. An atom's spin or share is that in its Voronoi cell. Where a state lists contacts between the film's cations, two that have an N or O neighbour in common appear only if they share a filled orbital near the gap. A real bond can be missing from that list.", "charges_tried": ["+4", "+3", "+2", "+1", "0"], "site": "2 of 6", "place_angstrom": [10.12, 7.22, 10.48], "the_host_cells_atoms_by_number_of_bonds_in_r2scan": {"O": {"2": 3, "3": 43, "4": 26}, "Zr": {"5": 1, "6": 15, "7": 16, "8": 4}}, "structure_before_relaxing_made_from_the_r2scan_host": {"lattice_angstrom": [[10.861, 0.151, -0.11], [0.15, 10.76, 0.045], [-0.113, 0.045, 11.464]], "positions_angstrom": {"O1": [0.73, 4.31, 7.29], "O2": [6.19, 6.11, 2.67], "O3": [8.78, 1.59, 7.95], "O4": [4.35, 8.71, 2.46], "O5": [4.2, 3.57, 3.59], "O6": [9.13, 3.8, 9.23], "O7": [7.6, 9.47, 9.8], "O8": [1.07, 7.69, 3.89], "O9": [5.86, 8.81, 6.15], "O10": [7.68, 1.45, 10.52], "O11": [7.83, 4.8, 4.19], "O12": [6.76, 4.52, 10.33], "O13": [4.13, 9.44, 11.27], "O14": [4.54, 1.29, 11.32], "O15": [1.92, 7.58, 10.97], "O16": [0.41, 2.26, 9.18], "O17": [2.06, 2.89, 0.31], "O18": [6.11, 3.83, 1.19], "O19": [1.89, 5.22, 5.14], "O20": [6.24, 3.5, 5.52], "O21": [0.19, 0.56, 0.43], "O22": [4.6, 7.07, 7.99], "O23": [7.41, 7.14, 4.8], "O24": [0.77, 10.2, 3.79], "O25": [3.66, 10.44, 4.67], "O26": [0.07, 10.2, 6.84], "O27": [3.08, 10.4, 7.68], "O28": [3.69, 4.33, 6.91], "O29": [3.76, 1.9, 5.94], "O30": [10.2, -0.07, 9.42], "O31": [2.92, 2.02, 8.66], "O32": [1.68, 2.32, 4.25], "O33": [6.6, 6.89, 9.81], "O34": [0.8, 1.76, 6.66], "O35": [5.22, 6.02, 5.3], "O36": [10.17, 5.62, 4.28], "O37": [10.24, 1.79, 2.98], "O38": [8.07, 9.63, 7.39], "O39": [2.84, 6.3, 2.16], "O40": [9.06, 10.29, 1.9], "O41": [8.75, 6.04, 10.92], "O42": [6.71, 9.46, 3.83], "O43": [2.85, 5.44, 9.22], "O44": [2.15, 10.86, 10.16], "O45": [7.63, 2.49, 3.04], "O46": [9.8, 7.99, 6.16], "O47": [0.65, 5.04, 10.47], "O48": [8.58, 4.92, 1.79], "O49": [0.96, 8.74, 9.03], "O50": [7.55, 6.92, 7.42], "O51": [1.6, 6.89, 7.17], "O52": [6.26, 4.65, 7.89], "O53": [5.37, 1.07, 2.92], "O54": [9.03, 4.99, 6.86], "O55": [10.57, 6.73, 1.85], "O56": [10.1, 6.87, 8.51], "O57": [10.09, 3.06, 0.39], "O58": [6.09, 0.96, 6.67], "O59": [9.24, 8.35, 3.64], "O60": [0.41, 4.04, 2.4], "O61": [6.71, 10.44, 1.16], "O62": [7.72, 7.58, 1.28], "O63": [10.16, 8.82, 0.2], "O64": [8.83, 10.87, 4.72], "O65": [4.8, 6.33, 11.43], "O66": [9.67, 2.81, 5.3], "O67": [4.3, 3.73, 10.22], "O68": [3.55, 7.81, 4.91], "O69": [1.77, 8.99, 1.58], "O70": [2.76, 0.76, 2.15], "O71": [5.67, 1.89, 8.96], "O72": [5.43, 10.08, 8.53], "Zr73": [6.92, 5.76, 0.53], "Zr74": [5.48, 7.71, 4.08], "Zr75": [2.1, 3.29, 6.04], "Zr76": [3.45, 6.35, 6.39], "Zr77": [9.7, 1.86, 10.3], "Zr78": [2.2, 3.52, 9.95], "Zr79": [5.98, 2.73, 10.94], "Zr80": [10.01, 8.99, 7.95], "Zr81": [4.66, 10.47, 6.44], "Zr82": [8.51, 6.56, 3.11], "Zr83": [-0.11, 6.03, 6.3], "Zr84": [7.44, 0.43, 2.96], "Zr85": [0.94, 1.93, 1.68], "Zr86": [8.24, 5.58, 8.99], "Zr87": [4.92, 5.52, 9.45], "Zr88": [8.14, 9.26, 0.3], "Zr89": [8.09, 9.03, 5.37], "Zr90": [9.41, 3.56, 3.41], "Zr91": [4.7, 10.61, 1.38], "Zr92": [6.38, 8.25, 8.31], "Zr93": [7.22, 0.53, 8.55], "Zr94": [1.25, 6.65, 9.27], "Zr95": [5.25, 2.88, 7.09], "Zr96": [7.05, 5.39, 6.02], "Zr97": [2.51, 9.1, 3.61], "Zr98": [10.63, 8.91, 2.32], "Zr99": [10.33, 5.08, 0.46], "Zr100": [10.6, 0.93, 4.9], "Zr101": [3.9, 0.38, 9.58], "Zr102": [9.94, 3.18, 7.4], "Zr103": [0.9, 9.53, 11.03], "Zr104": [3.56, 7.54, 0.77], "Zr105": [1.12, 0.43, 8.23], "Zr106": [6.09, 3.96, 3.24], "Zr107": [1.28, 5.77, 3.23], "Zr108": [3.61, 1.68, 3.81], "Ni109": [10.12, 7.22, 10.48]}}, "gap_in_hse06_ev": 5.35, "gap_in_r2scan_ev": 4.2, "levels": [{"charges": "+4/+3", "above_valence_edge_in_hse06_ev": 0.8, "below_conduction_edge_in_hse06_ev": 4.55, "above_valence_edge_in_r2scan_ev": -0.11, "notes_on_hse06": ["Here a carrier lies mainly on the film's atoms beyond the defect's first neighbours at charge +4, in a trap that the film has anyway or that the defect made."]}, {"charges": "+3/+2", "above_valence_edge_in_hse06_ev": 1.4, "below_conduction_edge_in_hse06_ev": 3.95, "above_valence_edge_in_r2scan_ev": 0.99}, {"charges": "+2/+1", "above_valence_edge_in_hse06_ev": 2.9, "below_conduction_edge_in_hse06_ev": 2.45, "above_valence_edge_in_r2scan_ev": 2.17}, {"charges": "+1/0", "above_valence_edge_in_hse06_ev": 3.85, "below_conduction_edge_in_hse06_ev": 1.5, "above_valence_edge_in_r2scan_ev": 2.5}], "vertical_levels": [{"from_charge": "+3", "to_charge": "+4", "above_valence_edge_in_hse06_ev": -0.49, "below_conduction_edge_in_hse06_ev": 5.84, "notes_on_hse06": ["Here it lies within the valence band."]}, {"from_charge": "+3", "to_charge": "+2", "above_valence_edge_in_hse06_ev": 2.64, "below_conduction_edge_in_hse06_ev": 2.71}, {"from_charge": "+2", "to_charge": "+3", "above_valence_edge_in_hse06_ev": -0.17, "below_conduction_edge_in_hse06_ev": 5.51, "notes_on_hse06": ["Here it lies within the valence band."]}, {"from_charge": "+2", "to_charge": "+1", "above_valence_edge_in_hse06_ev": 4.63, "below_conduction_edge_in_hse06_ev": 0.72}, {"from_charge": "+1", "to_charge": "+2", "above_valence_edge_in_hse06_ev": 1.43, "below_conduction_edge_in_hse06_ev": 3.92}, {"from_charge": "0", "to_charge": "+1", "above_valence_edge_in_hse06_ev": 2.48, "below_conduction_edge_in_hse06_ev": 2.87}], "u_by_charge_in_hse06_ev": {"+2": 1.5, "+1": 0.95}, "states_in_hse06": [{"charge": "+4", "unpaired_electrons": 2, "carriers": "some trapped elsewhere in the film", "lowest_of_the_charges_tried_at_fermi_levels": "below 0.80 eV", "formation_energy_in_r2scan_ev": -3.85, "correction_included_in_hse06_ev": 1.92, "bonds_of_the_added_Ni": "O at 1.83, O at 1.94, O at 1.97, O at 2.06, O at 2.10 Å", "new_bonds_between_anions": ["O31–O67 at 1.45 Å"], "atoms_with_most_spin": [{"atom": "Ni109", "spin": 1.68}], "trapped_pairs": [{"what": "two holes, in a new bond", "mainly_on": [{"atom": "O31", "from_the_added_atom_angstrom": 6.8, "bonds": "O at 1.45, Zr at 2.20, Zr at 2.37 Å"}, {"atom": "O67", "from_the_added_atom_angstrom": 6.0, "bonds": "O at 1.45, Zr at 2.21, Zr at 2.28, Zr at 2.35 Å"}]}], "other_minima": [{"uncorrected_energy_over_this_in_hse06_ev": 0.41, "unpaired_electrons": 4}, {"uncorrected_energy_over_this_in_hse06_ev": 0.66, "unpaired_electrons": 2, "carriers": "on or beside the defect"}], "unpaired_electrons_tried_in_either_method": [0, 2, 4], "starts": {"HSE06": 3, "r²SCAN": 30}, "largest_force_ev_per_angstrom": 0.034, "relaxed_positions_of_atoms_that_moved_over_0.15_angstrom": {"O7": [7.98, 9.28, 9.55], "O8": [1.11, 7.33, 4.32], "O9": [5.52, 8.74, 6.23], "O10": [7.64, 1.28, 10.5], "O11": [7.91, 4.85, 4.07], "O12": [6.55, 4.48, 10.25], "O13": [3.96, 9.4, 11.24], "O14": [4.65, 1.15, 11.27], "O15": [1.85, 7.74, 11.04], "O17": [2.06, 3.11, 0.4], "O19": [2.09, 5.08, 5.15], "O20": [6.4, 3.56, 5.43], "O21": [0.24, 0.43, 0.72], "O23": [7.61, 7.23, 4.67], "O24": [0.9, 10.12, 4.16], "O26": [-0.15, 10.28, 6.9], "O27": [3.08, 10.68, 7.83], "O28": [3.81, 4.36, 7.04], "O30": [10.18, -0.01, 9.57], "O31": [3.45, 2.38, 9.09], "O33": [6.5, 6.86, 9.68], "O34": [0.88, 1.78, 6.78], "O35": [5.4, 6.07, 5.33], "O37": [10.38, 1.57, 2.98], "O38": [8.02, 9.69, 7.1], "O39": [2.44, 6.47, 1.97], "O40": [8.77, 10.71, 1.52], "O41": [8.61, 5.91, 10.88], "O42": [6.75, 9.51, 4.0], "O43": [2.82, 5.49, 9.47], "O44": [2.07, 11.0, 10.18], "O47": [0.55, 5.18, 10.5], "O51": [1.74, 6.85, 7.22], "O52": [6.4, 4.74, 7.78], "O55": [10.52, 6.38, 1.83], "O57": [10.1, 2.91, 0.35], "O59": [9.44, 8.5, 3.27], "O60": [0.31, 3.86, 2.46], "O61": [6.51, 10.06, 1.21], "O63": [10.16, 8.87, 0.39], "O64": [9.04, 10.84, 4.35], "O67": [4.13, 3.36, 9.92], "O68": [3.64, 7.61, 4.75], "O69": [1.5, 9.07, 1.82], "O71": [6.02, 2.12, 8.79], "Zr76": [3.56, 6.31, 6.3], "Zr77": [9.57, 1.88, 10.19], "Zr78": [1.94, 3.66, 10.05], "Zr79": [6.06, 2.59, 10.84], "Zr80": [9.73, 8.91, 8.11], "Zr82": [8.65, 6.61, 2.93], "Zr83": [0.08, 6.13, 6.19], "Zr84": [7.25, 0.4, 2.9], "Zr87": [4.89, 5.49, 9.29], "Zr89": [8.48, 9.06, 5.14], "Zr92": [6.32, 8.21, 8.13], "Zr93": [7.25, 0.54, 8.34], "Zr95": [5.42, 2.94, 6.97], "Zr96": [7.25, 5.45, 5.92], "Zr97": [2.38, 8.82, 3.74], "Zr98": [10.47, 10.12, 2.4], "Zr99": [10.16, 4.9, 0.4], "Zr100": [10.74, 1.0, 5.06], "Zr101": [3.85, 0.13, 9.71], "Zr103": [0.85, 9.67, 11.05], "Zr105": [0.94, 0.32, 8.24], "Zr107": [1.24, 5.57, 3.32], "Ni109": [11.52, 7.61, 12.47]}}, {"charge": "+3", "unpaired_electrons": 1, "carriers": "on or beside the defect", "lowest_of_the_charges_tried_at_fermi_levels": "above 0.80 eV and below 1.40 eV", "formation_energy_in_r2scan_ev": -3.96, "correction_included_in_hse06_ev": 1.18, "bonds_of_the_added_Ni": "O at 1.78, O at 1.85, O at 1.87, O at 1.95, O at 2.01, O at 2.33 Å", "atoms_with_most_spin": [{"atom": "Ni109", "spin": 0.88}, {"atom": "O63", "spin": 0.13, "from_the_added_atom_angstrom": 2.0, "bonds": "Ni at 2.01, Zr at 2.09, Zr at 2.19, Zr at 2.52 Å"}], "other_minima": [{"uncorrected_energy_over_this_in_hse06_ev": 2.31, "unpaired_electrons": 1, "carriers": "some trapped elsewhere in the film"}], "unpaired_electrons_tried_in_either_method": [1, 3], "starts": {"HSE06": 2, "r²SCAN": 19}, "largest_force_ev_per_angstrom": 0.013, "relaxed_positions_of_atoms_that_moved_over_0.15_angstrom": {"O2": [5.91, 6.04, 2.58], "O3": [8.76, 1.72, 8.12], "O4": [4.24, 8.58, 2.47], "O5": [4.23, 3.4, 3.52], "O6": [9.17, 3.94, 9.42], "O8": [1.21, 7.19, 4.7], "O11": [7.95, 4.84, 4.0], "O13": [3.41, 9.26, 11.48], "O14": [4.62, 1.06, 11.2], "O15": [1.53, 7.44, 11.4], "O16": [0.34, 2.34, 9.3], "O17": [1.99, 3.16, 0.31], "O19": [2.3, 4.85, 5.18], "O20": [6.45, 3.58, 5.37], "O21": [0.2, 0.46, 0.62], "O23": [7.7, 7.24, 4.53], "O24": [0.89, 10.02, 4.17], "O27": [3.08, 10.6, 7.65], "O28": [3.93, 4.33, 7.16], "O29": [3.97, 1.89, 5.93], "O31": [2.72, 2.24, 8.41], "O32": [1.68, 2.03, 4.65], "O33": [6.45, 6.84, 9.71], "O34": [0.65, 1.85, 6.85], "O35": [5.43, 6.03, 5.27], "O37": [10.37, 1.48, 2.99], "O39": [2.4, 6.71, 2.46], "O40": [8.72, 10.65, 1.53], "O41": [8.6, 6.19, 10.79], "O43": [2.85, 5.56, 9.42], "O44": [2.23, 11.14, 10.19], "O46": [9.8, 8.15, 6.11], "O47": [0.56, 5.09, 10.3], "O48": [8.51, 4.89, 1.64], "O49": [1.09, 8.81, 9.17], "O51": [1.77, 6.84, 7.26], "O52": [6.47, 4.67, 7.79], "O53": [5.22, 0.89, 2.8], "O55": [10.71, 6.09, 1.6], "O56": [10.24, 7.03, 8.37], "O57": [10.04, 2.93, 0.44], "O59": [10.12, 8.21, 2.72], "O60": [0.45, 3.68, 2.76], "O61": [6.43, 9.97, 1.16], "O64": [8.95, 10.57, 4.36], "O68": [3.78, 7.76, 4.96], "O69": [1.46, 9.13, 1.81], "O70": [2.66, 0.92, 2.08], "O71": [5.63, 1.98, 8.85], "Zr74": [5.59, 7.64, 3.93], "Zr75": [2.25, 3.15, 6.39], "Zr76": [3.55, 6.26, 6.32], "Zr78": [2.1, 3.67, 9.9], "Zr82": [8.87, 6.51, 2.87], "Zr83": [0.04, 6.28, 6.32], "Zr84": [7.18, 0.32, 2.87], "Zr85": [1.01, 2.09, 1.59], "Zr86": [8.09, 5.6, 8.9], "Zr87": [4.89, 5.42, 9.31], "Zr90": [9.34, 3.35, 3.45], "Zr91": [4.52, 10.5, 1.32], "Zr95": [5.51, 2.92, 6.91], "Zr96": [7.27, 5.48, 5.86], "Zr97": [2.35, 8.65, 3.84], "Zr98": [10.53, 10.24, 2.34], "Zr99": [10.06, 4.89, 0.04], "Zr100": [10.8, 0.96, 5.07], "Zr101": [3.9, 0.75, 9.3], "Zr102": [9.97, 3.3, 7.49], "Zr103": [1.14, 9.65, 11.09], "Zr104": [3.52, 7.4, 0.88], "Zr107": [1.28, 5.41, 3.51], "Zr108": [3.52, 1.57, 3.84], "Ni109": [11.23, 7.79, 12.83]}}, {"charge": "+2", "unpaired_electrons": 2, "carriers": "on or beside the defect", "lowest_of_the_charges_tried_at_fermi_levels": "above 1.40 eV and below 2.90 eV", "formation_energy_in_r2scan_ev": -2.97, "correction_included_in_hse06_ev": 0.73, "bonds_of_the_added_Ni": "O at 1.81, O at 1.93, O at 1.94, O at 2.02, O at 2.16 Å", "atoms_with_most_spin": [{"atom": "Ni109", "spin": 1.69}], "other_minima": [{"uncorrected_energy_over_this_in_hse06_ev": 0.11, "unpaired_electrons": 2}, {"uncorrected_energy_over_this_in_hse06_ev": 0.29, "unpaired_electrons": 2}, {"uncorrected_energy_over_this_in_hse06_ev": 0.36, "unpaired_electrons": 0}], "unpaired_electrons_tried_in_either_method": [0, 2], "starts": {"HSE06": 4, "r²SCAN": 20}, "largest_force_ev_per_angstrom": 0.04, "relaxed_positions_of_atoms_that_moved_over_0.15_angstrom": {"O1": [0.81, 4.35, 7.42], "O4": [4.3, 8.58, 2.52], "O7": [7.99, 9.36, 9.63], "O8": [1.11, 7.24, 4.48], "O9": [5.62, 8.73, 6.23], "O10": [7.54, 1.4, 10.45], "O11": [7.95, 4.86, 4.1], "O13": [3.5, 9.34, 11.52], "O14": [4.61, 1.1, 11.22], "O15": [1.75, 7.55, 11.2], "O17": [2.0, 3.06, 0.26], "O19": [2.14, 4.97, 5.27], "O20": [6.42, 3.56, 5.4], "O21": [0.28, 0.4, 0.7], "O23": [7.64, 7.24, 4.7], "O24": [0.87, 10.06, 4.23], "O26": [-0.09, 10.3, 6.99], "O27": [3.09, 10.55, 7.68], "O28": [3.9, 4.33, 7.11], "O29": [3.93, 1.92, 5.93], "O30": [10.27, 0.01, 9.58], "O31": [2.76, 2.24, 8.43], "O32": [1.69, 2.19, 4.56], "O34": [0.72, 1.82, 6.82], "O35": [5.41, 6.04, 5.34], "O36": [10.29, 5.48, 4.33], "O37": [10.43, 1.53, 2.98], "O38": [8.05, 9.7, 7.19], "O39": [2.43, 6.5, 2.2], "O40": [8.75, 10.73, 1.53], "O42": [6.76, 9.51, 4.02], "O43": [2.84, 5.55, 9.42], "O44": [2.22, 11.1, 10.17], "O46": [9.92, 8.03, 6.26], "O51": [1.75, 6.86, 7.26], "O52": [6.48, 4.66, 7.82], "O53": [5.26, 0.94, 2.86], "O54": [9.16, 5.09, 6.89], "O55": [10.55, 6.29, 1.88], "O56": [10.08, 7.03, 8.67], "O57": [10.04, 2.9, 0.39], "O59": [9.48, 8.51, 3.3], "O60": [0.38, 3.8, 2.5], "O61": [6.48, 10.0, 1.17], "O63": [10.23, 8.92, 0.44], "O64": [9.02, 10.85, 4.38], "O68": [3.66, 7.63, 4.89], "O69": [1.54, 9.11, 1.92], "O70": [2.73, 0.94, 2.11], "Zr75": [2.24, 3.17, 6.37], "Zr77": [9.52, 1.88, 10.21], "Zr78": [2.08, 3.66, 9.89], "Zr80": [9.82, 9.05, 8.18], "Zr82": [8.72, 6.6, 2.98], "Zr83": [0.1, 6.17, 6.25], "Zr84": [7.21, 0.39, 2.9], "Zr85": [1.03, 2.02, 1.6], "Zr89": [8.48, 9.08, 5.21], "Zr91": [4.56, 10.54, 1.36], "Zr92": [6.3, 8.22, 8.19], "Zr95": [5.47, 2.95, 6.95], "Zr96": [7.27, 5.46, 5.95], "Zr97": [2.36, 8.75, 3.83], "Zr98": [10.5, 10.16, 2.4], "Zr99": [10.22, 4.89, 0.38], "Zr100": [10.75, 1.01, 5.07], "Zr101": [3.9, 0.73, 9.32], "Zr103": [1.16, 9.67, 11.1], "Zr104": [3.63, 7.44, 0.87], "Zr107": [1.28, 5.45, 3.46], "Ni109": [11.47, 7.67, 12.66]}}, {"charge": "+1", "unpaired_electrons": 1, "carriers": "on or beside the defect", "lowest_of_the_charges_tried_at_fermi_levels": "above 2.90 eV and below 3.85 eV", "formation_energy_in_r2scan_ev": -0.81, "correction_included_in_hse06_ev": 0.25, "bonds_of_the_added_Ni": "O at 1.96, O at 1.98, O at 2.03, O at 2.08 Å", "atoms_with_most_spin": [{"atom": "Ni109", "spin": 0.93}], "other_minima": [{"uncorrected_energy_over_this_in_hse06_ev": 0.11, "unpaired_electrons": 1}], "unpaired_electrons_tried_in_either_method": [1, 3], "starts": {"HSE06": 2, "r²SCAN": 15}, "largest_force_ev_per_angstrom": 0.021, "relaxed_positions_of_atoms_that_moved_over_0.15_angstrom": {"O1": [0.61, 4.31, 7.03], "O3": [8.95, 1.25, 7.88], "O6": [9.0, 3.58, 9.13], "O7": [7.85, 9.58, 9.77], "O13": [4.31, 9.45, 11.29], "O15": [2.1, 7.72, 10.71], "O16": [0.47, 2.43, 9.18], "O17": [2.1, 2.82, 0.48], "O19": [2.08, 5.25, 5.0], "O26": [0.37, 10.33, 6.82], "O30": [10.56, 0.13, 9.37], "O31": [2.96, 1.97, 8.87], "O38": [7.92, 9.64, 7.32], "O39": [2.7, 6.26, 1.98], "O44": [2.27, 10.61, 10.09], "O46": [9.8, 8.17, 6.36], "O47": [0.76, 5.0, 10.64], "O49": [0.2, 8.39, 9.26], "O54": [8.86, 4.81, 6.83], "O56": [10.07, 6.28, 8.51], "O70": [2.81, 0.62, 2.2], "Zr75": [2.08, 3.4, 5.89], "Zr78": [2.28, 3.49, 10.14], "Zr80": [9.92, 9.64, 7.88], "Zr83": [-0.35, 6.12, 6.48], "Zr86": [8.14, 5.4, 8.92], "Zr101": [4.01, 0.25, 9.68], "Zr105": [1.35, 0.7, 8.27], "Ni109": [9.72, 7.49, 10.17]}}, {"charge": "0", "unpaired_electrons": 0, "carriers": "on or beside the defect", "lowest_of_the_charges_tried_at_fermi_levels": "above 3.85 eV", "formation_energy_in_r2scan_ev": 1.69, "bonds_of_the_added_Ni": "O at 1.84, O at 1.88, O at 2.09 Å", "other_minima": [{"uncorrected_energy_over_this_in_hse06_ev": 1.12, "unpaired_electrons": 0}], "unpaired_electrons_tried_in_either_method": [0, 2], "starts": {"HSE06": 2, "r²SCAN": 14}, "largest_force_ev_per_angstrom": 0.019, "relaxed_positions_of_atoms_that_moved_over_0.15_angstrom": {"O7": [7.47, 9.54, 9.88], "O15": [2.03, 7.68, 10.88], "O49": [1.12, 8.81, 8.83], "Ni109": [9.82, 7.68, 10.32]}}]}